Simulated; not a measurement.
{"formula": "C8H34Co4N4O18P6", "space_group": "P-1", "property": "orbital make-up of the electronic states", "method": {"name": "r²SCAN+rVV10, with Löwdin's projections of the states", "program": "our DFT code", "known_error": "In our tests on 61 crystals, our DFT code and VASP agreed within 0.05 eV on a centre and 1 point on a share nine times in ten, but another choice of orbitals often changes a share by 10 to 60% of itself, and typically moves a centre by 0.1 eV, or by 0.3 for an early metal's d and 0.7 for a metal's p."}, "notes": ["Our DFT code projects the states on free atoms' orbitals, made orthogonal by Löwdin's method, and our own script averages over energy, so counts and shares are approximate.", "A shell's centre is the mean energy of the middle 80% of its filled states, over all its element's atoms, and its marks are the means around their 10% and 90% points. Its count includes its share of the bonds, so a formally empty shell has one too.", "Energies are from the valence-band top, and states are counted down to −12 eV. A shell may have gaps between its marks, so its centre is a mean and needn't be a level. Weight in a distant band can pull a mark far out, and the centre too.", "The shares of the highest filled and the lowest empty state are means over any states that are degenerate with them. Those within 0.3 eV can differ, since a flatter band nearby can outweigh that state.", "The rest of the states lies in shells that aren't named, such as most elements' outer s, or in no orbital, as between the atoms. Most metals' empty p shells aren't projected on, so their neighbours' counts and shares take in part of that weight.", "The remaining notes are on the crystal's structure and ground state.", "Without a U, the gap in r²SCAN+rVV10 of a compound with moments on an open d shell can be several times too narrow.", "r²SCAN+rVV10 can choose the wrong magnetic order, or give one to a crystal that really has none."], "caution": "Some of these results are doubtful; see the notes after them.", "values": {"filled_shells": {"N 2p": {"electrons_per_atom": 3.1, "centre_eV": -8.09, "lower_mark_eV": -10.3, "upper_mark_eV": -4.5}, "H 1s": {"electrons_per_atom": 0.6, "centre_eV": -6.37, "lower_mark_eV": -10.0, "upper_mark_eV": -3.5}, "Co 3d": {"electrons_per_atom": 7.2, "centre_eV": -1.97, "lower_mark_eV": -5.3, "upper_mark_eV": -0.1}, "C 2p": {"electrons_per_atom": 2.9, "centre_eV": -6.43, "lower_mark_eV": -9.1, "upper_mark_eV": -4.8}, "P 3p": {"electrons_per_atom": 1.5, "centre_eV": -6.97, "lower_mark_eV": -9.1, "upper_mark_eV": -4.6}, "O 2p": {"electrons_per_atom": 5.1, "centre_eV": -4.5, "lower_mark_eV": -7.8, "upper_mark_eV": -2.2}}, "shares_within_0.3_eV_of_the_valence_band_top_percent": {"Co 3d": 87, "O 2p": 11, "the rest": 1}, "shares_within_0.3_eV_of_the_conduction_band_bottom_percent": {"Co 3d": 85, "O 2p": 8, "P 3p": 1, "H 1s": 1, "the rest": 5}, "shares_of_the_highest_filled_state_percent": {"Co 3d": 84, "O 2p": 14, "the rest": 1}, "shares_of_the_lowest_empty_state_percent": {"Co 3d": 85, "O 2p": 7, "P 3p": 2, "H 1s": 1, "the rest": 5}}, "structure": {"cell": {"a": 7.608, "b": 8.712, "c": 11.851, "alpha": 75.55, "beta": 78.46, "gamma": 69.29}, "sites": [["N", "2i", 0.0527, 0.2241, 0.1778], ["N", "2i", 0.325, 0.013, 0.4637], ["H", "2i", 0.0228, 0.2363, 0.2658], ["H", "2i", 0.0263, 0.9935, 0.7764], ["H", "2i", 0.0591, 0.6279, 0.4452], ["H", "2i", 0.0788, 0.6808, 0.9764], ["H", "2i", 0.1124, 0.03, 0.0852], ["H", "2i", 0.123, 0.5328, 0.8849], ["H", "2i", 0.1456, 0.5309, 0.2588], ["H", "2i", 0.1326, 0.2248, 0.8168], ["H", "2i", 0.17, 0.2611, 0.1426], ["H", "2i", 0.1816, 0.0826, 0.4532], ["H", "2i", 0.2224, 0.9712, 0.2153], ["H", "2i", 0.2365, 0.6888, 0.8434], ["H", "2i", 0.2689, 0.8868, 0.6348], ["H", "2i", 0.2956, 0.086, 0.6236], ["H", "2i", 0.3529, 0.9028, 0.4347], ["H", "2i", 0.3905, 0.236, 0.4233], ["H", "2i", 0.4262, 0.1393, 0.3017], ["Co", "2i", 0.4653, 0.388, 0.6623], ["Co", "2i", 0.4752, 0.7623, 0.9857], ["C", "2i", 0.0934, 0.0452, 0.1756], ["C", "2i", 0.1075, 0.6615, 0.8865], ["C", "2i", 0.3505, 0.9699, 0.5901], ["C", "2i", 0.4431, 0.1165, 0.394], ["P", "2i", 0.1554, 0.6514, 0.5262], ["P", "2i", 0.3198, 0.5141, 0.1866], ["P", "2i", 0.3131, 0.1352, 0.8524], ["O", "2i", 0.0195, 0.7931, 0.585], ["O", "2i", 0.2144, 0.4849, 0.6125], ["O", "2i", 0.2975, 0.6844, 0.1059], ["O", "2i", 0.3277, 0.6994, 0.456], ["O", "2i", 0.3209, 0.205, 0.9568], ["O", "2i", 0.3221, 0.9522, 0.8835], ["O", "2i", 0.3435, 0.3753, 0.1219], ["O", "2i", 0.475, 0.4633, 0.2659], ["O", "2i", 0.4599, 0.1659, 0.7478]], "relaxed_in": "r²SCAN+rVV10", "starting_structure": "a measured one from the Crystallography Open Database"}, "ground_state": {"method": "r²SCAN+rVV10", "program": "our DFT code", "energy_above_hull_meV_per_atom": 114, "magnetic_order": "antiferromagnetic", "kind_of_order_is_decided_in_this_method": false}, "notes_on_the_results": {"notes": ["What a shell has below the lowest energy that is counted, as in the 2s bands of N, O and F, is left out, so its count can be short. That limit may run through a band here, so the marks and centres of N 2p may depend on it.", "The remaining notes are on the crystal's structure and ground state.", "The magnetic order is undecided, since the lowest states are too close to rank with confidence.", "The gap depends on the order: in r²SCAN+rVV10 and on the same k-points, another state, with a net moment of 3.0 μB per formula unit, has a gap that is 0.09 eV narrower."]}, "run_times": {"this_property": ["Our DFT code, r²SCAN+rVV10 single point with density of states (74 atoms, 48 k-points, 280-point k-mesh for the density of states, spin-polarised): 27 min on 16 vCPUs (Intel Xeon)."]}}